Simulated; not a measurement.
{"formula": "InZr2(PO4)3", "space_group": "R-3c", "property": "refractive index and optical absorption", "method": {"name": "r²SCAN by independent particles, moved to HSE06's gap, without excitons, local fields, phonons or spin–orbit coupling", "program": "dft", "known_error": "In our tests on 54 crystals with direct gaps over 1.2 eV, it missed the refractive index measured below the gap by 3% on average, while Abbe numbers were about a quarter too high, and absorption near the edge was often only half the measured."}, "notes": ["Coordinates of k are in the reciprocal axes of the conventional cell.", "The remaining notes are on the crystal's structure and ground state.", "The gap in r²SCAN is typically 20 to 30% too narrow, by our tests."], "structure": {"cell": {"a": 8.738, "c": 24.357}, "sites": [["In", "6b", 0, 0, 0], ["Zr", "12c", 0, 0, 0.1506], ["P", "18e", 0.2858, 0, 0.25], ["O", "36f", 0.0261, 0.2005, 0.9019], ["O", "36f", 0.0491, 0.2122, 0.2002]], "relaxed_in": "r²SCAN", "starting_structure": "a guess, made by putting other elements into another crystal's structure, and relaxing or resizing it with learned potentials"}, "values": {"refractive_index_at_long_wavelengths": 1.77, "electronic_permittivity": 3.13, "refractive_index_at_589_nm": 1.8, "refractive_index_at_589_nm_by_polarisation": {"across c": 1.79, "along c": 1.82}, "birefringence_at_long_wavelengths": 0.031, "birefringence_at_589_nm": 0.031, "abbe_number": 33, "onset_of_direct_absorption_at_1_per_μm_eV": 5.19, "onset_above_band_gap_eV": 0.04, "onset_of_direct_absorption_at_10_per_μm_eV": 5.29, "direct_absorption_at_589_nm_per_μm": 0, "efficiency_of_an_ideal_solar_cell_0.5_μm_thick_by_direct_absorption_percent": 0.0}, "ground_state": {"method": "r²SCAN", "program": "dft", "energy_above_hull_meV_per_atom": 0, "magnetic_order": "none"}, "notes_on_the_results": {"notes": ["Every transition is moved up by 0.78 eV, which makes the least direct gap 5.16 eV, as in HSE06. That is also its band gap.", "The transition across r²SCAN's least direct gap, at the zone-boundary point k = (0, 0.5, 1), is weak: its Kane energy 2|p|²/m is 0.05 eV, as a mean over polarisations (0.08 across c and 0.00 along c). The first transition at that point whose mean Kane energy is 1 eV or more lies 0.80 eV higher.", "The polarisations' onsets lie close together: their spread, from where one reaches 1 per μm to where all do, is 0.03 eV.", "Up to 12 eV, the mean ε₂, smoothed, has peaks of 4.4 at 6.3 eV, 4.6 at 7.4 eV and 2.7 at 8.4 eV.", "The onsets share the error of HSE06's gap. In our tests on crystals other than halides to which it gave 4 to 6 eV, HSE06 missed 14 measured band gaps by 0.4 eV on average, nearly always too narrow, and 28 edges of absorption by as much, either way."]}, "run_times": {"this_property": ["HSE06 single point with band energies (36 atoms, 16 k-points, bands at 3 k-points): 45 s on 16 vCPUs (AMD EPYC).", "r²SCAN single point with independent-particle optics (36 atoms, 50 k-points, 132 empty bands): 17 min on 4 vCPUs (AMD EPYC).", "r²SCAN single point with independent-particle optics (36 atoms, 50 k-points, 1 k-point for the optics, 84 empty bands): 18 s on 16 vCPUs (AMD EPYC).", "Together these used 83 vCPU-minutes."]}}